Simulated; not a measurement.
{"formula": "La4PNS2", "space_group": "P2/m", "property": "Bader charges", "method": {"name": "r²SCAN, with Bader's analysis of the density", "program": "our DFT code", "known_error": "In our tests on over 100 crystals, our DFT code's and VASP's mean charges of an element differed by 0.01 e in the median, and by about 0.3 e at most, in perchlorates, where our DFT code's match a calculation with all the electrons."}, "notes": ["Sites are numbered by element in the order of the structure's list, and are given only where an element's atoms differ by 0.05 e or more.", "A Bader charge is not an oxidation state: in a salt it's usually smaller, and in an alloy it also counts how the atoms share the space.", "Our own script averages the atoms' charges, and gives any maximum of the density on a bond between two like atoms of a non-metal or metalloid to those atoms.", "Electrons between the atoms, as in an electride, count as an atom's unless the density has a maximum there."], "values": {"mean_charges_e": {"La": 1.66, "P": -1.83, "N": -1.87, "S": -1.46}, "charges_of_unlike_sites_e": {"La1": 1.69, "La2": 1.63}, "mean_basin_volumes_Å3": {"La": 22.1, "P": 29.5, "N": 19.5, "S": 28.9}}, "structure": {"cell": {"a": 7.069, "b": 4.069, "c": 7.181, "beta": 109.1}, "sites": [["La", "2m", 0.2762, 0, 0.7793], ["La", "2n", 0.2621, 0.5, 0.2325], ["P", "1a", 0, 0, 0], ["N", "1e", 0.5, 0.5, 0], ["S", "1f", 0, 0.5, 0.5], ["S", "1g", 0.5, 0, 0.5]], "relaxed_in": "r²SCAN", "starting_structure": "a calculated one from the Alexandria database"}, "ground_state": {"method": "r²SCAN", "program": "our DFT code", "energy_above_hull_meV_per_atom": 66, "magnetic_order": "none"}, "run_times": {"this_property": ["Our DFT code, r²SCAN single point with Bader charges (8 atoms, 420 k-points): 11 s on 16 vCPUs (AMD EPYC)."]}}